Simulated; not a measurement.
{"material": "amorphous Ge₃₆Te₄₂Se₂₂", "nominal_atomic_percent": {"Ge": 36.0, "Se": 22.0, "Te": 42.0}, "how_its_cells_were_made": "A learned potential (a NEP) cooled 6 melts of about 100 atoms (starting temperature 1200 K) at 0.7 K/ps, under 0.3 GPa, and another, PET-MAD, annealed them. VASP, in r²SCAN+rVV10 without spin, then relaxed each glass's atoms and volume at 0 K. The melts were cooled under a load, which was chosen to bring six trial glasses near their measured densities. So fast a quench leaves more disorder than a real glass has, and the composition may really crystallise or unmix.", "cell": "Number 3 of 6. One cell's values scatter about the glass's.", "atoms_in_the_cell": {"Ge": 36, "Se": 22, "Te": 42}, "structure": {"method": "A learned potential's quench, last relaxed in r²SCAN+rVV10 by our DFT code.", "cubic_cell_side_angstrom": 14.684, "positions_angstrom": {"Ge": [[2.13, 1.1, 9.39], [13.8, 8.84, 11.89], [13.72, 12.59, 14.57], [2.83, 7.76, 2.79], [11.26, 10.53, 2.52], [7.13, 3.18, 4.63], [9.72, 5.98, 0.76], [2.89, 12.5, 14.44], [8.24, 8.3, 4.34], [4.58, 3.46, 1.87], [6.36, 10.82, 13.82], [0.28, 6.02, 9.96], [10.38, 13.05, 8.85], [1.11, 4.61, 2.18], [9.11, 11.44, 1.71], [8.84, 0.74, 6.8], [13.44, 14.66, 10.13], [3.92, 7.81, 9.32], [5.78, 13.84, 5.91], [11.98, 9.2, 5.62], [0.12, 11.18, 3.39], [1.18, 9.77, 7.49], [14.27, 1.93, 6.42], [9.19, 3.47, 12.15], [2.1, 14.11, 6.13], [3.73, 10.9, 4.58], [11.31, 6.26, 13.48], [4.69, 14.18, 11.75], [4.27, 4.32, 10.57], [1.06, 2.49, 11.13], [11.57, 2.62, 14.1], [7.18, 11.76, 9.15], [10.86, 3.82, 6.34], [6.16, 6.61, 0.68], [12.56, 1.26, 8.16], [12.78, 8.95, 9.66]], "Se": [[2.35, 10.4, 2.52], [1.6, 11.49, 5.86], [11.96, 8.55, 13.36], [1.7, 6.5, 0.92], [5.26, 4.58, 14.54], [13.35, 10.42, 1.25], [9.32, 3.54, 14.6], [11.87, 12.96, 10.74], [0.66, 7.04, 12.08], [14.03, 3.86, 10.2], [2.51, 14.01, 12.61], [13.11, 6.81, 8.71], [2.59, 3.71, 12.41], [11.73, 11.49, 4.63], [11.52, 14.09, 7.01], [1.75, 4.72, 4.45], [1.14, 13.32, 1.15], [10.82, 1.71, 12.03], [8.3, 14.03, 9.42], [14.18, 0.93, 12.2], [10.86, 2.87, 8.55], [4.47, 0.84, 9.76]], "Te": [[9.0, 11.37, 13.79], [13.37, 4.59, 13.98], [12.54, 1.09, 1.23], [0.2, 11.19, 12.32], [4.35, 5.26, 3.84], [8.22, 13.19, 5.31], [2.5, 5.69, 8.59], [6.06, 1.66, 6.72], [6.25, 0.78, 13.38], [5.35, 8.35, 7.18], [10.68, 8.03, 3.13], [6.44, 1.75, 2.46], [5.88, 5.64, 7.01], [2.11, 2.39, 7.09], [7.18, 10.38, 3.01], [2.25, 2.38, 1.42], [3.95, 13.64, 4.0], [2.5, 9.99, 13.65], [1.3, 7.61, 6.07], [10.86, 13.82, 0.07], [2.4, 9.86, 9.76], [9.92, 10.67, 7.79], [7.21, 6.01, 3.02], [9.77, 2.28, 4.52], [10.25, 9.33, 10.17], [13.35, 4.27, 5.58], [9.88, 6.21, 6.72], [9.19, 13.96, 2.38], [5.5, 11.7, 11.34], [4.89, 12.26, 7.74], [8.06, 5.74, 8.74], [6.89, 2.78, 11.21], [4.61, 8.67, 0.98], [13.16, 4.49, 2.18], [14.58, 0.1, 4.64], [13.44, 10.71, 7.85], [8.06, 7.22, 13.77], [10.46, 5.5, 11.12], [5.38, 13.03, 0.49], [14.22, 8.51, 4.14], [0.85, 13.55, 8.98], [5.19, 6.84, 11.33]]}}, "density": {"method": "The volume that VASP's r²SCAN+rVV10 gave after the learned potential's quench.", "known_error": "It was about 4% under the measured density in 32 chalcogenide glasses and films.", "g_per_cm3": 5.09}, "thermal_conductivity": {"method": "Calculated by the harmonic theory of Allen and Feldman, in r²SCAN+rVV10 without spin, by our plane-wave PAW DFT code. That relaxed the cell's atoms again at its volume, to 0.003 eV/Å, and found its force constants by perturbation theory, at 300 eV and Γ. They were interpolated to 4×4×4 wavevectors, with the long-ranged forces of the Born charges. A mode's diffusivity sums its couplings to the others by the heat flux, and we gave that sum's delta function a Gaussian's standard deviation of 0.33 meV, which is four spacings of the lower half of the modes. The modes have Bose–Einstein statistics, and the structure is frozen at every temperature. Anharmonicity, the long free paths of sound waves, any electrons' heat and a film's interfaces are left out.", "known_error": "It usually reads low, and it failed its check on changes. For about 35 chalcogenide glasses and films at room temperature, it gave a median of about 0.75 of the measured value, and 0.6 to 1.15 for eight in ten. Most bulk selenides read about 0.7, as did Ge₂Sb₂Te₅, the best-measured film, while one laboratory's films and two Te-rich glasses mostly read high. It followed the changes among bulk Ge–Ga–Se glasses, but among like tellurides it did worse than assuming none. Other temperatures are unchecked, and many such glasses soften or crystallise below 600 K.", "at_300_k_w_per_m_k": 0.134, "along_x_y_and_z_at_300_k_w_per_m_k": [0.165, 0.123, 0.115], "by_temperature_w_per_m_k": {"100 K": 0.124, "150 K": 0.13, "200 K": 0.132, "250 K": 0.134, "300 K": 0.134, "400 K": 0.135, "500 K": 0.135, "600 K": 0.135}}, "dielectric_response": {"method": "Perturbation theory in r²SCAN+rVV10 by our DFT code, on one shifted k-point, with the ions' part from the harmonic modes at Γ. One soft mode can dominate that part in a cell.", "known_error": "These weren't checked against measurements, and defect levels in a quenched cell's gap can inflate them. In 99 chalcogenide cells the electronic constant was a median 6% above that of a method in VASP, and the static one 9%. In this cell, the program warned that the k-points may be too few for this response.", "electronic_dielectric_constant": 12.3, "static_dielectric_constant": 19.9, "mean_born_charges_e": {"Ge": 2.23, "Se": -1.92, "Te": -0.91}}, "run_times": ["r²SCAN+rVV10 relaxation, perturbation theory with a field and Allen–Feldman sums in our DFT code (100 atoms): 1,105 s on 16 vCPUs (AMD EPYC)."]}